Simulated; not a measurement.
{"formula": "Co4GaGe3", "space_group": "R3", "property": "magnetic ground state among collinear orders", "method": {"name": "r²SCAN", "program": "dft", "known_error": "On metals of V to Ni other than oxides and halides in our tests, it told rightly whether a magnet has a net moment or is an antiferromagnet in 82 of 96, made strong magnets' net moments 14% too large on average, and gave moments to 13 of 22 that have no magnetic order. Its competing phases and elements may have used one too. Put on one zero, their energies agreed within 0.13 meV per atom in nine of ten, but about one magnetic run in fifty ended in another state."}, "notes": ["The moments are spins alone, and a site's is that within a sphere whose radius is about 0.4 of its atom's shortest bond.", "A label such as Co1 counts that element's sites, in the structure's order.", "The polarisation is averaged over about 0.1 eV.", "r²SCAN puts the magnetic metals Cr, Fe and Co too low in energy beside many of their compounds, so one that has been made can seem unstable, most of all where that element is among its competing phases.", "r²SCAN can give a metal moments that are too large, or that the real one lacks, and can choose the wrong order."], "caution": "Some of these results are doubtful; see the notes after them.", "values": {"magnetic_order": "ferromagnetic", "kind_of_order_is_decided_in_this_method": true, "net_moment_μB_per_formula_unit": 3.0, "magnetisation_T": 0.36, "site_moments_μB": {"Co1": 0.83, "Co2": 0.89, "Ga": -0.03}, "spin_polarisation_at_fermi_level_percent": 100, "whole_band_gap_of_the_insulating_spin_eV": 0.65, "list_of_orders": [{"order": "parallel spins", "energy_meV_per_magnetic_atom": 0}, {"order": "spins opposed in 1/3 of the Co1–Co2 pairs at 2.79 Å, none of the Co2–Co2 pairs at 2.85 Å and 1/3 of the Co1–Co2 pairs at 2.86 Å", "energy_meV_per_magnetic_atom": 17.5}, {"order": "spins opposed in none of the Co1–Co2 pairs at 2.79 Å, none of the Co2–Co2 pairs at 2.85 Å and half of the Co1–Co2 pairs at 2.86 Å (0.7 to 0.9 μB on only 3/4 of the Co)", "energy_meV_per_magnetic_atom": 21}, {"order": "spins opposed in all of the Co1–Co2 pairs at 2.79 Å, all of the Co2–Co2 pairs at 2.85 Å and none of the Co1–Co2 pairs at 2.86 Å (0.5 to 1.0 μB on Co)", "energy_meV_per_magnetic_atom": 27}]}, "structure": {"cell": {"a": 6.487, "c": 8.068}, "sites": [["Co", "3a", 0, 0, 0], ["Co", "9b", 0.0124, 0.2566, 0.4792], ["Ga", "3a", 0, 0, 0.7016], ["Ge", "9b", 0.1021, 0.713, 0.913]], "relaxed_in": "r²SCAN", "starting_structure": "a calculated one from the Materials Project"}, "ground_state": {"method": "r²SCAN", "program": "dft", "energy_above_hull_meV_per_atom": 39}, "notes_on_the_results": {"notes": ["By their coarse meshes of k-points, the list's energies can be several meV off.", "This is the lowest state found from 11 collinear starts. The list's distances and energies, per Co, are from rougher runs with fewer k-points, on the structure relaxed from parallel spins. With the two compared states relaxed and with the full k-points, the best other state lies 14.9 meV per Co higher. The list leaves out further states, from +22 up.", "It is a half-metal, with its gap in the minority spin."]}}